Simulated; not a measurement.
{"formula": "K2NaIn3I6", "space_group": "C2/m", "property": "relaxed structure and formation energy", "method": {"name": "r²SCAN+rVV10", "program": "our DFT code"}, "notes": ["A learned potential took the relaxation's first steps, and DFT finished it. No distortion of lower symmetry was looked for, except any that an order of spins or orbitals brings, so the crystal may be unstable against one.", "The values with spin–orbit coupling rest on a further run, with no atom moved. All the others leave it out. In our tests on six compounds, our DFT code and VASP differed by 0.01 eV per atom on average in the coupling's effect on the formation energy.", "The hull is built from a list of measured and predicted phases of these elements, in the same method. Most of those were relaxed by a learned potential and then loosely by DFT, which in a few left the potential's cell as it was.", "A label such as In1 counts that element's sites, in the structure's order.", "The formation energy is relative to bcc K, bcc Na, fcc In and solid I₂.", "Our list of phases has no other structure of this formula, so none was compared.", "The gap of a halide in r²SCAN+rVV10 is typically 25 to 35% too narrow, by our tests."], "structure": {"cell": {"a": 21.272, "b": 4.844, "c": 9.764, "beta": 104.65}, "sites": [["K", "4i", 0.3375, 0, 0.6587], ["Na", "2a", 0, 0, 0], ["In", "2c", 0, 0, 0.5], ["In", "4i", 0.3298, 0, 0.148], ["I", "4i", 0.1524, 0, 0.0877], ["I", "4i", 0.1679, 0, 0.5967], ["I", "4i", 0.4933, 0, 0.2331]], "relaxed_in": "r²SCAN+rVV10", "before_relaxation": {"source": "a calculated one from the Alexandria database", "space_group": "C2/m", "cell": {"a": 21.596, "b": 4.936, "c": 9.973, "beta": 103.35}, "sites": [["K", "4i", 0.3358, 0, 0.6698], ["Na", "2a", 0, 0, 0], ["In", "2c", 0, 0, 0.5], ["In", "4i", 0.3333, 0, 0.1625], ["I", "4i", 0.155, 0, 0.0753], ["I", "4i", 0.1664, 0, 0.5842], ["I", "4i", 0.4956, 0, 0.233]]}}, "values": {"formation_energy_eV_per_atom": -1.022, "energy_above_hull_meV_per_atom": 48, "cohesive_energy_eV_per_atom": 2.66, "band_gap_eV": 2.65, "gap_is_direct": true, "least_direct_gap_eV": 2.65, "density_g_per_cm3": 4.12, "volume_Å3_per_atom": 40.56, "magnetic_order": "none", "formation_energy_with_spin_orbit_eV_per_atom": -1.007, "band_gap_with_spin_orbit_eV": 2.56, "least_direct_gap_with_spin_orbit_eV": 2.56, "dimensions_of_bonding": 3, "is_polar": false, "nearest_neighbours_Å": {"Na–I": 3.14, "In–I": 3.37, "K–I": 3.43}, "neighbours": {"K": "6 I at 3.43 to 3.50 Å [KI₆ octahedron, angles 85 to 94°]", "Na": "6 I (2 at 3.14 and 4 at 3.35 Å) [NaI₆ octahedron]", "In1": "6 I (2 at 3.46 and 4 at 3.53 Å) [InI₆ octahedron, angles 87 to 93°]", "In2": "6 I at 3.37 to 3.67 Å [InI₆ octahedron, angles 83 to 100°]", "I1": "1 Na at 3.14 Å, 3 In (2 at 3.43 and 1 at 3.67 Å) and 2 K at 3.43 Å", "I2": "3 In (1 at 3.46 and 2 at 3.47 Å) and 3 K (2 at 3.46 and 1 at 3.50 Å)", "I3": "2 Na at 3.35 Å, 3 In (1 at 3.37 and 2 at 3.53 Å) and 1 K at 3.49 Å"}, "lowest_mixture_of_other_formulas": [{"formula": "InI", "space_group": "Cmcm", "share_of_atoms": 0.5, "formation_energy_eV_per_atom": -0.522, "structure_is_from": "the Materials Project"}, {"formula": "KI", "space_group": "Fm-3m", "share_of_atoms": 0.333, "formation_energy_eV_per_atom": -1.693, "structure_is_from": "the Materials Project"}, {"formula": "NaI", "space_group": "Fm-3m", "share_of_atoms": 0.167, "formation_energy_eV_per_atom": -1.472, "structure_is_from": "the Materials Project"}], "energy_above_that_mixture_meV_per_atom": 48}, "notes_on_the_results": {"notes": ["Through its 6 I, Na shares edges with 2 Na and 6 In, and corners with 6 In. Through its 6 I, In1 shares edges with 2 Na and 6 In, and corners with 4 Na. Through its 6 I, In2 shares edges with 2 Na and 6 In, and a corner with 1 Na. That count leaves out K.", "No moments survive from a start with parallel spins.", "The band gap is direct, at the zone-boundary point k = (1, 0, −0.5). Here k is in the reciprocal axes of the conventional cell."], "on_the_method": {"known_error": "On compounds with a large volume per atom in our tests, it missed measured formation enthalpies by 0.06 eV per atom and volumes by 1.7% on average. Its competing phases and elements may have used any of our builds. Put on one zero, their energies agreed within 0.13 meV per atom in nine of ten, but about one magnetic run in fifty ended in another state."}}, "run_times": {"relaxation_and_ground_state": ["The learned potential PET-MAD, first guess at the structure, which DFT may not use (12 atoms): 11 s on 4 vCPUs (AMD EPYC).", "Our DFT code, r²SCAN+rVV10 single point, 2 runs (12 atoms): 13 s (15 k-points) and 28 s (24 k-points, spin-polarised) on 4 vCPUs (Intel Xeon).", "Our DFT code, r²SCAN+rVV10 relaxation, 2 runs (12 atoms): 15 s (96 k-points, 2 steps) and 19 s (24 k-points, 9 steps) on 16 vCPUs (Intel Xeon).", "Our DFT code, r²SCAN+rVV10 single point with band energies, 2 runs (12 atoms, 24 k-points): 15 s (bands at 47 k-points) and 27 s (bands at 75 k-points) on 16 vCPUs (Intel Xeon).", "Our DFT code, r²SCAN+rVV10+SOC single point with band energies (12 atoms, 15 k-points, bands at 10 k-points): 17 s on 16 vCPUs (Intel Xeon).", "Together these used 28 vCPU-minutes."]}}